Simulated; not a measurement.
{"material": "amorphous Hf₈₄Zr₁₆ oxide", "nominal_atomic_percent": {"Hf": 28.0, "O": 66.67, "Zr": 5.33}, "how_its_cells_were_made": "The learned potential PET-MAD-S 1.6 cooled 6 melts of about 100 atoms (starting temperature 4200 to 4400 K) at 93 to 97 K/ps, with its pressure corrected to DFT's, to 45% of their starting temperature, and then to 300 K in a few ps. VASP, in r²SCAN+rVV10 without spin, then relaxed each glass's atoms and volume at 0 K. Springs kept the hot anions from pairing. So fast a quench leaves more disorder than a real glass has, and the composition may really crystallise or unmix.", "cell": "Number 6 of 6. One cell's values scatter about the glass's.", "atoms_in_the_cell": {"Hf": 28, "O": 66, "Zr": 5}, "structure": {"method": "A learned potential's quench, last relaxed in r²SCAN+rVV10 by our DFT code.", "cubic_cell_side_angstrom": 10.529, "positions_angstrom": {"Hf": [[10.02, 0.16, 5.23], [4.72, 1.69, 3.38], [1.26, 2.41, 3.59], [3.47, 5.66, 3.63], [7.92, 9.62, 8.63], [2.8, 0.09, 5.7], [8.03, 9.39, 2.37], [1.48, 8.12, 10.15], [4.76, 8.8, 3.6], [0.95, 0.51, 8.37], [6.39, 4.2, 5.31], [4.55, 8.84, 8.89], [4.9, 7.05, 0.99], [2.87, 0.3, 0.75], [0.49, 5.43, 5.33], [3.02, 3.41, 6.4], [6.68, 0.02, 5.65], [10.39, 8.06, 7.29], [8.07, 5.74, 2.93], [8.49, 2.25, 8.1], [0.87, 4.86, 8.96], [5.83, 0.96, 0.22], [3.1, 7.42, 6.26], [9.88, 1.79, 0.48], [8.6, 5.43, 7.78], [8.1, 6.9, 10.51], [5.3, 5.35, 8.39], [7.35, 7.58, 5.99]], "O": [[6.98, 6.08, 4.55], [4.22, 5.28, 1.8], [6.76, 8.78, 4.44], [9.21, 6.6, 6.11], [6.81, 2.41, 9.54], [1.19, 1.29, 10.26], [9.81, 2.0, 4.27], [6.59, 0.51, 2.21], [6.67, 5.9, 6.94], [4.19, 6.89, 7.85], [3.26, 1.97, 4.79], [10.06, 9.0, 3.81], [1.51, 9.46, 1.35], [8.17, 0.17, 4.28], [9.7, 6.06, 9.44], [9.01, 5.08, 1.16], [6.12, 10.25, 9.16], [1.09, 7.29, 5.94], [3.54, 7.57, 2.51], [1.45, 6.4, 3.57], [1.68, 4.54, 0.27], [7.43, 3.87, 3.45], [8.04, 8.96, 0.12], [4.03, 1.79, 10.37], [2.7, 5.39, 5.69], [6.02, 8.32, 2.09], [4.66, 4.09, 4.27], [1.29, 0.46, 4.29], [4.53, 7.09, 4.87], [6.38, 1.99, 4.71], [0.75, 7.07, 1.2], [0.0, 9.18, 8.99], [9.28, 0.41, 1.85], [8.85, 9.26, 6.45], [2.5, 4.08, 8.17], [8.06, 2.52, 1.18], [3.39, 7.54, 10.24], [2.78, 1.97, 2.09], [9.84, 5.16, 3.71], [7.93, 3.69, 6.77], [4.79, 10.49, 4.97], [8.62, 7.49, 2.07], [2.42, 1.44, 7.22], [3.96, 10.48, 2.63], [1.35, 6.9, 8.49], [3.6, 9.25, 7.07], [6.68, 5.88, 1.28], [4.56, 9.8, 0.3], [7.42, 0.8, 7.27], [4.86, 4.44, 10.09], [1.22, 3.5, 5.28], [2.19, 4.2, 2.84], [5.95, 7.34, 9.73], [7.26, 5.11, 9.33], [4.98, 3.93, 6.92], [5.41, 2.77, 1.69], [6.3, 8.94, 7.07], [9.03, 0.7, 9.43], [10.07, 1.33, 7.06], [0.12, 2.96, 1.97], [10.45, 4.76, 7.18], [9.84, 3.28, 9.34], [2.7, 8.83, 4.58], [8.3, 7.59, 8.26], [2.51, 9.81, 9.34], [0.95, 9.76, 6.61]], "Zr": [[3.44, 3.6, 0.88], [1.26, 8.41, 3.07], [6.83, 3.92, 0.48], [8.11, 1.96, 3.16], [0.49, 5.16, 1.91]]}}, "density": {"method": "The volume that VASP's r²SCAN+rVV10 gave after the learned potential's quench.", "known_error": "It was 4% from the measured density (root mean square) in 45 oxide glasses and dense films.", "g_per_cm3": 9.26}, "thermal_conductivity": {"method": "Calculated by the harmonic theory of Allen and Feldman, in r²SCAN+rVV10 without spin, by our plane-wave PAW DFT code. That relaxed the cell's atoms again at its volume, to 0.003 eV/Å, and found its force constants by perturbation theory, at 500 eV and Γ. They were interpolated to 4×4×4 wavevectors, with the long-ranged forces of the Born charges. A mode's diffusivity sums its couplings to the others by the heat flux, and we gave that sum's delta function a Gaussian's standard deviation of 1.2 meV, which is four spacings of the lower half of the modes. The modes have Bose–Einstein statistics, and the structure is frozen at every temperature. Anharmonicity, the long free paths of sound waves, any electrons' heat and a film's interfaces are left out.", "known_error": "It usually reads low, and it failed its check on films. For about 55 bulk oxide glasses at room temperature, it gave a median 0.8 of the measured value, and 0.65 to 1.1 for eight in ten. About a quarter of those were measured as diffusivities, which we multiplied by our own heat capacities. For 19 oxide and nitride films the median was 0.8 too, but that range was 0.5 to 1.6, and it predicted the changes between one laboratory's films no better than assuming none. In–Zn and In–Ga–Zn oxides read 0.45 to 0.75, and no oxide of Hf or Zr could be checked. Other temperatures are nearly unchecked, and the cold values can be much lower still, as Si₃N₄'s was at 100 K.", "at_300_k_w_per_m_k": 0.917, "along_x_y_and_z_at_300_k_w_per_m_k": [0.894, 0.947, 0.911], "by_temperature_w_per_m_k": {"100 K": 0.43, "150 K": 0.609, "200 K": 0.747, "250 K": 0.847, "300 K": 0.917, "400 K": 1.0, "500 K": 1.05, "600 K": 1.08}}, "dielectric_response": {"method": "Perturbation theory in r²SCAN+rVV10 by our DFT code, on a shifted 2×2×2 mesh, with the ions' part from the harmonic modes at Γ. One soft mode can dominate that part in a cell.", "known_error": "These weren't themselves checked against measurements. In 356 oxide cells both constants were a median 2% above those of a method in VASP, whose static constant erred by about 25% against measured oxides. That one was 1.6 to 1.8 times too high for five of nine films with much La or Zr, and only 0.4 to 0.6 of the four highest measured constants, those of Nb₂O₅, SrTa₂O₆, LaLuO₃ and a bismuth borate.", "electronic_dielectric_constant": 4.62, "static_dielectric_constant": 27.9, "mean_born_charges_e": {"Hf": 5.06, "O": -2.55, "Zr": 5.24}}, "run_times": ["r²SCAN+rVV10 relaxation, perturbation theory with a field and Allen–Feldman sums in our DFT code (99 atoms): 737 s on 16 vCPUs (AMD EPYC)."]}